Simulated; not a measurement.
{"formula": "CuAl3P2Se2", "space_group": "P-4m2", "property": "point defect", "of": {"defect": "Se on P's site"}, "method": {"name": "DD-RSH-CAM supercell at one k-point, with the atoms held where r²SCAN left them after a search in PBEsol, and corrected for its size", "program": "VASP 6.6.1, with our DFT code for the band gap and the permittivities, and pydefect 0.10.1 for the correction"}, "notes": ["Charges from +1 to −1 were calculated, in a supercell of 64 atoms whose images lie 11.0 Å apart. There, at one mean-value k-point, away from Γ, VASP relaxed twelve defect structures with PBEsol, and then, with r²SCAN, the best at each charge that the defect held. A relaxation stops, often at its first step in the second functional, once it is predicted to gain under 4 meV more in the first or 8 meV in the second, and that gain is counted. One that runs out of steps may have up to 50 meV left. The size correction (after Kumagai and Oba) uses a static permittivity of 9.1 to 9.2 by axis.", "Only the nearest neighbours are listed, so longer bonds may be left out.", "The remaining notes are on the crystal's structure and ground state.", "r²SCAN puts Cu's and Ag's filled d levels too high, so such a compound's gap is typically 0.6 to 1.1 eV too narrow, and can close."], "caution": "Some of these results are doubtful; see the notes after them.", "structure": {"cell": {"a": 3.891, "c": 11.126}, "sites": [["Cu", "1a", 0, 0, 0], ["Al", "1d", 0, 0, 0.5], ["Al", "2f", 0.5, 0.5, 0.2558], ["P", "2g", 0, 0.5, 0.3773], ["Se", "2g", 0, 0.5, 0.8731]], "relaxed_in": "r²SCAN", "starting_structure": "a calculated one, made by putting other elements into a structure from the Materials Project or the Crystallography Open Database and relaxing it with the learned potential PET-OMat"}, "values": {"host_band_gap_eV": 2.4, "stable_charges": [1, -1], "further_charges_may_be_stable": true, "transition_levels": [{"charges": "+1/-1", "above_valence_band_eV": 2.31, "below_conduction_band_eV": 0.09}]}, "ground_state": {"method": "r²SCAN", "program": "our DFT code", "energy_above_hull_meV_per_atom": 6, "magnetic_order": "none"}, "notes_on_the_results": {"notes": ["VASP then ran DD-RSH-CAM on three of the defect's structures and on the perfect cell, with the atoms held. Those are the states that were stable in r²SCAN or might become so, and the hybrid hasn't tested any other charge. The valence-band top is the perfect cell's highest level, moved by r²SCAN's step from its k-point to the true top, and the gap of 2.4 eV is DD-RSH-CAM's by our DFT code. DD-RSH-CAM's share of exact exchange falls from 100% at short range to 14% at long range, which is the inverse of the crystal's electronic permittivity, and is half way between at 0.4 Å. In our tests DD-RSH-CAM gives Cu₂O its measured gap, but makes those of CuCl, CuBr and CuI 0.5 to 0.8 eV too wide.", "As the Fermi level rises through the gap, the defect's charge goes from +1 to −1. (+1/−1) lies 2.31 eV above the valence-band top and 0.09 eV below the conduction-band bottom. It takes more than one electron at once, but there the charge 0 lies 0.01 eV higher by a hydrogen-like estimate, so near that a negative U isn't shown.", "Counting from the valence-band top, the study from r²SCAN's energies, in HSE06's gap of 1.9 eV, has (+1/0) shallow, about 0.078 eV from the conduction-band bottom by a hydrogen-like model.", "At a charge of +1, it has 4 Al at 2.52 Å, where P had 4 Al at 2.37 Å. At a charge of −1, it has 3 Al at 2.46 Å, where P had 4 Al at 2.37 Å (of which 1 Al is now 3.42 Å away), and one Al atom has moved 1.1 Å away from the defect's site.", "In DD-RSH-CAM some of the charge is in a band at a charge of 0, so that state is left out.", "These further numbers aren't settled. A state at a charge of 0 isn't counted, since some of the charge is in a band. If it is counted, then by DD-RSH-CAM's own states, at +1, 0 and −1, (+1/0) lies 0.20 eV below the conduction-band bottom. The energy of so spread an electron depends on the cell. At its one k-point, the perfect crystal's lowest empty level lies 0.38 eV above the conduction-band bottom, and the electron gains up to 0.23 eV by exchange with itself.", "A charge of 0 came out stable in r²SCAN, and here its energy is only an estimate, so the level that skips it may be false.", "The level (+1/−1) lies so near the conduction-band bottom that the charge −1 may not be stable."], "on_the_method": {"known_error": "This sort of defect wasn't checked systematically, but donors' levels deeper than 0.1 eV were 0.4 eV from measured ones on average, and anion vacancies' 0.2 eV."}}, "run_times": {"this_property": ["Our DFT code, r²SCAN DFPT permittivity and Born charges with their ground state (8 atoms, 128 k-points, further k-points of its own for the field's response): 25 s on 16 vCPUs (AMD EPYC).", "Our DFT code, RPA@r²SCAN dielectric matrix at one q-point with its ground state (8 atoms, 4 k-points, 703 empty bands, 150 eV screening cutoff): 12 s on 16 vCPUs (AMD EPYC).", "Our DFT code, DD-RSH-CAM single point (8 atoms, 147 k-points): 61 s on 16 vCPUs (AMD EPYC).", "Our DFT code, DD-RSH-CAM's screened stand-in single point with band energies (8 atoms, 147 k-points, bands at 3 k-points): 73 s on 16 vCPUs (AMD EPYC).", "Our DFT code, r²SCAN single point (8 atoms, 50 k-points): 7 s on 4 vCPUs (AMD EPYC).", "Our DFT code, HSE06 single point with band energies (8 atoms, 147 k-points, bands at 3 k-points): 71 s on 16 vCPUs (AMD EPYC).", "Our DFT code, r²SCAN single point with band energies (8 atoms, 128 k-points, bands at 4 k-points): 8 s on 4 vCPUs (AMD EPYC).", "Our DFT code, r²SCAN DFPT Γ-point phonons, permittivity and Born charges with their ground state (8 atoms, 128 k-points, further k-points of its own for the field's response): 35 s on 16 vCPUs (AMD EPYC).", "pydefect, finite-size charge corrections, 13 runs: 2 to 3 s each on 4 vCPUs (AMD EPYC), summing to 28 s.", "Its runs, timed or not, include those on the perfect crystal, and the semilocal search for the defect's structures."]}}